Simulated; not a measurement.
{"formula": "YScCo2Ga", "space_group": "Imm2", "property": "plasma frequency and Fermi velocity", "method": {"name": "r²SCAN", "program": "The DFT code and BoltzTraP2 26.3.1", "known_error": "In our tests on 28 metals, its plasma frequencies missed the measured ones by 13% in the median and were mostly too high, most of all in the magnets Fe and FeSn, at 1.7 and 2.6 times the measured."}, "notes": ["BoltzTraP2 interpolated the bands from 944 irreducible k-points. The sums over the Fermi surface are at 300 K, without spin–orbit coupling. The plasma frequency is Drude's, unscreened. All electrons are taken to have one mean free path λ, which isn't calculated. Correlations that make electrons heavier are left out.", "These are the figures of the magnetic order that is given, and can change much with that order.", "The remaining notes are on the crystal's structure and ground state.", "r²SCAN puts the magnetic metals Cr, Fe and Co too low in energy beside many of their compounds, so one that has been made can seem unstable, most of all where that element is among its competing phases.", "r²SCAN can give a metal moments that are too large, or that the real one lacks, and can choose the wrong order."], "values": {"plasma_frequency_eV": 2.21, "rms_fermi_velocity_1e5_m_per_s": 2.15, "resistivity_times_mean_free_path_1e-16_ohm_m2": 23.8, "lowest_plasma_frequency_eV": 1.61, "highest_plasma_frequency_eV": 2.62, "resistivity_times_mean_free_path_along_best_axis_1e-16_ohm_m2": 18.3, "resistivity_times_mean_free_path_along_worst_axis_1e-16_ohm_m2": 36.6}, "structure": {"cell": {"a": 4.078, "b": 5.2, "c": 8.08}, "sites": [["Y", "2a", 0, 0, 0], ["Sc", "2a", 0, 0, 0.4105], ["Co", "4d", 0, 0.2827, 0.7079], ["Ga", "2b", 0, 0.5, 0.2043]], "relaxed_in": "r²SCAN", "starting_structure": "a calculated one from the Open Quantum Materials Database"}, "ground_state": {"method": "r²SCAN", "program": "dft", "energy_above_hull_meV_per_atom": 137, "magnetic_order": "antiferromagnetic"}, "notes_on_the_results": {"notes": ["The plasma frequency is 2.62 eV along a, 2.28 along c and 1.61 along b, with a root mean square of 2.21. On their own k-mesh, these sums have 0.70 states per eV and atom at the Fermi level.", "The resistivity times λ is 18.3 × 10⁻¹⁶ Ω m² along a, 22.7 along c and 36.6 along b, with a harmonic mean of 23.8."]}, "run_times": {"this_property": ["r²SCAN single point with band energies, 6 runs (10 atoms, 576 k-points, spin-polarised): from 42 s (bands at 130 k-points) to 92 s (bands at 472 k-points) on 16 vCPUs (AMD EPYC), summing to 7.6 min.", "BoltzTraP2, band interpolation and Boltzmann transport, 3 runs (10 atoms, 14 bands): from 5 s (130 irreducible k-points) to 10 s (944 irreducible k-points) on 4 vCPUs (AMD EPYC), summing to 21 s.", "Together these used 2.1 vCPU-hours."]}}